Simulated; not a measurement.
{"formula": "NaIn5S8", "space_group": "F-43m", "property": "refractive index and optical absorption", "method": {"name": "r²SCAN by independent particles, moved to HSE06's gap, without excitons, local fields, phonons or spin–orbit coupling", "program": "dft", "known_error": "In our tests on 54 crystals with direct gaps over 1.2 eV, it missed the refractive index measured below the gap by 3% on average, while Abbe numbers were about a quarter too high, and absorption near the edge was often only half the measured."}, "notes": ["The onsets share the error of HSE06's gap. In our tests on 150 semiconductors to which it gave 1 to 4 eV, HSE06 missed the measured gap by 0.3 eV on average, and was up to about 1 eV too narrow in ionic ones."], "caution": "Some of these results are doubtful; see the notes after them.", "values": {"refractive_index_at_long_wavelengths": 2.48, "electronic_permittivity": 6.15, "refractive_index_at_589_nm": 2.76, "abbe_number": null, "onset_of_direct_absorption_at_1_per_μm_eV": 2.09, "onset_above_band_gap_eV": 0.73, "onset_of_direct_absorption_at_10_per_μm_eV": 2.99, "direct_absorption_at_589_nm_per_μm": 1.2, "efficiency_of_an_ideal_solar_cell_0.5_μm_thick_by_direct_absorption_percent": 18.4}, "structure": {"cell": {"a": 10.965}, "sites": [["Na", "4a", 0, 0, 0], ["In", "4c", 0.25, 0.25, 0.25], ["In", "16e", 0.6314, 0.6314, 0.6314], ["S", "16e", 0.384, 0.384, 0.384], ["S", "16e", 0.8652, 0.8652, 0.8652]], "relaxed_in": "r²SCAN", "starting_structure": "a calculated one from the Alexandria database"}, "ground_state": {"method": "r²SCAN", "program": "dft", "energy_above_hull_meV_per_atom": 21, "magnetic_order": "none"}, "notes_on_the_results": {"notes": ["Every transition is moved up by 0.43 eV, which makes the least direct gap 1.40 eV, as in HSE06. The band gap in HSE06 is 1.36 eV, and without phonons nothing is absorbed between the two.", "The transition across r²SCAN's least direct gap, at Γ, is forbidden or nearly so: its Kane energy 2|p|²/m is under 0.01 eV. The first transition at that point whose mean Kane energy is 1 eV or more lies 0.71 eV higher.", "Direct absorption that is under 1 per μm, but can still matter in a thick piece, begins at the least direct gap of 1.40 eV.", "Up to 8 eV, the mean ε₂, smoothed by 0.1 eV, has peaks of 7.7 at 5.2 eV and 10 at 6.1 eV.", "Light of 589 nm lies above the direct gap, so the index there is the real part of a complex one, which we haven't tested and which can change fast with the wavelength. The index rises by 0.1061 from 656 to 486 nm, for an Abbe number of 16.6, which doesn't count, since the crystal absorbs at or near those wavelengths.", "Sunlight (AM1.5G) offers 34.4 mA/cm² above the band gap of 1.36 eV, of which a film 500 nm thick on a mirror, with no reflection at its front, absorbs 19.1. With only the radiative loss of a perfect absorber with that gap, a film's efficiency would be 18.4%.", "The remaining notes are on the crystal's structure and ground state.", "Learned potentials relaxed some other structures of this formula and put them higher, and DFT didn't calculate them, so one may still be lower.", "At its size, the gap in r²SCAN is typically 20 to 40% too narrow, by our tests, and can be under half the real one."]}, "run_times": {"this_property": ["HSE06 single point with band energies (14 atoms, 4×4×4 k-mesh, bands at 1 k-point): 26 s on 16 vCPUs (AMD EPYC).", "r²SCAN single point with independent-particle optics (14 atoms, 5×5×5 k-mesh, 123 bands, k·p interpolation between the k-points): 39 s on 4 vCPUs (AMD EPYC).", "r²SCAN single point with independent-particle optics (14 atoms, 5×5×5 k-mesh, 1 k-point for the optics, 21 empty bands): 14 s on 4 vCPUs (AMD EPYC).", "Together these used 10 vCPU-minutes."]}}